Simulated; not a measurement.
{"formula": "HfAl3", "space_group": "I4/mmm", "property": "relaxed structure and ground state", "method": {"name": "HSEsol", "program": "dft", "in_general": "The crystal is relaxed with density functional theory in a plane-wave PAW code, using HSEsol, a hybrid of PBEsol with a quarter of exact exchange at short range, with spin. DFT starts from a learned potential's guess (PET-MAD or PET-OMat) where that lies near the starting structure, and from the starting structure too where the guess goes far. A few collinear magnetic orders are tried wherever a moment survives, and the relaxation keeps the starting symmetry unless such an order lowers it. All this is at 0 K, for perfectly ordered crystals, without zero-point energy, spin–orbit coupling, a Hubbard U or long-range dispersion forces. Here r²SCAN relaxes each crystal first and searches its magnetic orders. HSEsol then relaxes it again on a coarser k-mesh, and its energy is corrected to the usual mesh by the change that r²SCAN shows between the two. In HSE06, where we tested it, that leaves an error of about 2 meV per atom in an insulator, and up to 20 in a metal. Where both functionals give a crystal no moments and a gap of over 0.15 eV, and r²SCAN shows that the coarser mesh displaces its structure, that is corrected in the same way.", "caveats": ["HSEsol keeps HSE06's screening length, which HSE06's authors chose partly by its agreement with 13 solids' measured band gaps."]}, "notes": ["HSEsol began from r²SCAN's result, and ran on a coarser k-mesh. Its energy is corrected to the usual mesh by the change that r²SCAN shows between the two, which in a metal leaves it uncertain by 5 to 20 meV per atom."], "values": {"volume_Å3_per_atom": 16.69, "density_g_per_cm3": 6.45, "formation_energy_eV_per_atom": -0.464, "band_gap_eV": 0.0, "magnetic_order": "none"}, "structure": {"cell": {"a": 3.959, "c": 17.039}, "sites": [["Hf", "4e", 0, 0, 0.119], ["Al", "4c", 0, 0.5, 0], ["Al", "4d", 0, 0.5, 0.25], ["Al", "4e", 0, 0, 0.3756]], "relaxed_in": "HSEsol", "starting_structure": "a calculated one from the Materials Project", "before_relaxation": {"space_group": "I4/mmm", "cell": {"a": 3.97, "c": 17.086}, "sites": [["Hf", "4e", 0, 0, 0.1194], ["Al", "4c", 0, 0.5, 0], ["Al", "4d", 0, 0.5, 0.25], ["Al", "4e", 0, 0, 0.3751]]}}, "notes_on_the_results": {"notes": ["Relaxed HfAl₃: space group I4/mmm, 8 atoms in the primitive cell, 16.69 Å³ per atom, 6.45 g/cm³", "Neighbours: Hf has 12 Al (4 at 2.80, 4 at 2.83 and 4 at 2.98 Å) [cuboctahedron]. Al1 has 8 Al (4 at 2.80 and 4 at 2.90 Å) and 4 Hf at 2.83 Å [cuboctahedron]. Al2 has 8 Al (4 at 2.80 and 4 at 2.92 Å) and 4 Hf at 2.98 Å [cuboctahedron]. Al3 has 4 Hf at 2.80 Å and 8 Al (4 at 2.90 and 4 at 2.92 Å) [cuboctahedron]. The shortest Hf–Hf distance is 3.96 Å.", "Formation energy: −0.464 eV per atom, from hcp Hf (space group P6_3/mmc) and fcc Al (space group Fm-3m).", "Magnetism: no moments.", "r²SCAN had relaxed the crystal to 16.85 Å³ per atom.", "Band gap (HSEsol): none, so it is a metal."]}, "run_times": {"this_calculation": ["The learned potential PET-MAD, first guess at the structure, which DFT may not use (8 atoms): 7 s on 4 vCPUs (AMD EPYC).", "r²SCAN single point, 6 runs (8 atoms): from 4 s (147 k-points) to 14 s (243 k-points, spin-polarised, light settings) on 4 vCPUs, summing to 44 s.", "r²SCAN relaxation (8 atoms, 400 k-points, 5 steps): 15 s on 4 vCPUs (Intel Xeon Platinum 8488C).", "HSEsol relaxation (8 atoms, 147 k-points, 6 steps): 7.7 min on 16 vCPUs (Intel Xeon).", "Together these used 2.1 vCPU-hours."]}}